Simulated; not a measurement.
{"formula": "SrCa2WO6", "space_group": "R-3", "property": "refractive index and optical absorption", "method": {"name": "r²SCAN by independent particles, moved to HSE06's gap, without excitons, local fields, phonons or spin–orbit coupling", "program": "dft", "known_error": "In our tests on 54 crystals with direct gaps over 1.2 eV, it missed the refractive index measured below the gap by 3% on average, while Abbe numbers were about a quarter too high, and absorption near the edge was often only half the measured."}, "notes": ["If p, d or f levels of W form a band edge, spin–orbit coupling mixes them, which can brighten a weak or forbidden transition, though not one that parity forbids.", "The onsets share the error of HSE06's gap. In our tests on 35 oxides of early transition metals to which it gave over 4 eV, HSE06's gap was always wider than the measured one, mostly an edge of absorption, by 1.0 eV on average.", "The remaining notes are on the crystal's structure and ground state.", "In a wide-gap oxide of Ti, V, Nb, Ta, Mo or W, the gap in r²SCAN is typically 0 to 15% below the measured edge of absorption, by our tests."], "caution": "Some of these results are doubtful; see the notes after them.", "values": {"refractive_index_at_long_wavelengths": 1.98, "electronic_permittivity": 3.91, "refractive_index_at_589_nm": 2.03, "refractive_index_at_589_nm_by_polarisation": {"across c": 2.02, "along c": 2.05}, "birefringence_at_long_wavelengths": 0.019, "birefringence_at_589_nm": 0.024, "abbe_number": 27, "onset_of_direct_absorption_at_1_per_μm_eV": 4.97, "onset_above_band_gap_eV": 0.22, "onset_of_direct_absorption_at_10_per_μm_eV": 5.05, "direct_absorption_at_589_nm_per_μm": 0, "efficiency_of_an_ideal_solar_cell_0.5_μm_thick_by_direct_absorption_percent": 0.0}, "structure": {"cell": {"a": 5.913, "c": 14.068}, "sites": [["Sr", "3a", 0, 0, 0], ["Ca", "6c", 0, 0, 0.2789], ["W", "3b", 0, 0, 0.5], ["O", "18f", 0.0137, 0.2691, 0.5814]], "relaxed_in": "r²SCAN", "starting_structure": "a calculated one from the Alexandria database"}, "ground_state": {"method": "r²SCAN", "program": "dft", "energy_above_hull_meV_per_atom": 98, "magnetic_order": "none"}, "notes_on_the_results": {"notes": ["Every transition is moved up by 1.05 eV, which makes the least direct gap 4.96 eV, as in HSE06. The band gap in HSE06 is 4.75 eV, and without phonons nothing is absorbed between the two.", "The transition across r²SCAN's least direct gap, at Γ, is weak: its Kane energy 2|p|²/m is 0.33 eV, as a mean over polarisations (0.00 across c and 1.0 along c). The first transition at that point whose mean Kane energy is 1 eV or more lies 0.26 eV higher. But absorption is strong just above that gap, so the transition across the least direct gap doesn't describe the edge.", "Up to 12 eV, the mean ε₂, smoothed by 0.1 eV, has peaks of 7.6 at 6.0 eV, 4.7 at 10.1 eV and 4.0 at 11.5 eV.", "Spin–orbit coupling, which is left out, narrows the least direct gap by 0.07 eV, and may move the onsets by as much."]}, "run_times": {"this_property": ["HSE06 single point with band energies (10 atoms, 50 k-points, bands at 4 k-points): 13 s on 16 vCPUs (AMD EPYC).", "r²SCAN single point with independent-particle optics (10 atoms, 5×5×5 k-mesh, 91 bands, k·p interpolation between the k-points): 24 s on 4 vCPUs (AMD EPYC).", "r²SCAN single point with independent-particle optics (10 atoms, 5×5×5 k-mesh, 1 k-point for the optics, 38 empty bands): 8 s on 4 vCPUs (AMD EPYC).", "Together these used 5.6 vCPU-minutes."]}}